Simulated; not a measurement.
{"formula": "InUCl6", "space_group": "R-3", "property": "magnetic ground state among collinear orders", "method": {"name": "r²SCAN+U (U = 1 eV on uranium)", "program": "dft", "known_error": "On oxides and halides of Ce and uranium we have tested it on only two measured magnets, which are too few to give its error."}, "notes": ["The moments are spins alone, and a site's is that within a sphere whose radius is about 0.4 of its atom's shortest bond.", "The values with spin–orbit coupling rest on a further run, with no atom moved and the spins started along c. All the others leave it out. A small change in an actinide's spin doesn't show that the coupling matters little.", "The moments on uranium are the spins alone, without the orbital moment, which opposes the spin and is usually as large or larger. The real moments on uranium, and their order, may be quite different, or they may vanish.", "In our tests on UO₂, CeO₂ and CeF₃, the gap in r²SCAN+U was about 1 to 3 eV too narrow (against the measured gaps in Chen and Kaltsoyannis, J. Phys. Chem. C 126, 11426, 2022; Lukens et al., Chemical Science, 2023; and Itoh et al., Journal of Luminescence, 2009).", "With spin–orbit coupling a gap in r²SCAN+U is usually too narrow, so it needn't be nearer the real one than the gap without.", "The nearest spins form triangles, whose three spins can't all be opposed. So a non-collinear order, which this search leaves out, may be lower."], "caution": "Some of these results are doubtful; see the notes after them.", "structure": {"cell": {"a": 6.851, "c": 19.299}, "sites": [["In", "3a", 0, 0, 0], ["U", "3b", 0, 0, 0.5], ["Cl", "18f", 0.0118, 0.3873, 0.0907]], "relaxed_in": "r²SCAN+U (U = 1 eV on uranium)", "starting_structure": "a calculated one from the Open Quantum Materials Database"}, "values": {"magnetic_order": "antiferromagnetic", "kind_of_order_is_decided_in_this_method": true, "net_moment_μB_per_formula_unit": 0.0, "site_moments_μB": {"U": [1.14, -1.14], "Cl": [0.04, -0.04]}, "with_spin_orbit": {"sizes_of_spin_moments_μB": {"U": 1.04}}, "without_it_on_the_same_k_points": {"sizes_of_spin_moments_μB": {"U": 1.14}}, "list_of_orders": [{"order": "the ground state's order (spins opposed in 2/3 of the U–U pairs at 6.85 Å and 1/3 at 7.55 Å)", "energy_meV_per_magnetic_atom": -1.1}, {"order": "spins opposed in none of the U–U pairs at 6.85 Å and all at 7.55 Å", "energy_meV_per_magnetic_atom": -1.1}, {"order": "spins opposed in 2/3 of the U–U pairs at 6.85 Å and 2/3 at 7.55 Å", "energy_meV_per_magnetic_atom": -0.2}, {"order": "parallel spins", "energy_meV_per_magnetic_atom": 0}]}, "ground_state": {"method": "r²SCAN+U", "program": "dft", "energy_above_hull_meV_per_atom": 186}, "notes_on_the_results": {"notes": ["By their coarse meshes of k-points, the list's energies can be several meV off.", "Spins are opposed in 2/3 of the U–U pairs at 6.85 Å and in 1/3 at 7.55 Å. The spins form alternating (101) layers, 5.7 Å apart. With its spins parallel, the net moment is 1.00 μB per formula unit, which counts the spin outside the spheres too.", "This is the lowest state found from five collinear starts. The list's distances and energies, per U, are from rougher runs with fewer k-points, on the structure relaxed from parallel spins. With the full k-points, and relaxed only where that promised a gain, this state lies 0.7 meV per U below parallel spins. Relaxing this order promised next to no gain, so its structure is the one to which the parallel start relaxed. The list leaves out the state without moments, which lies at +928.", "The electrons with a U may settle in several states, and this is the lowest that a search found in this cell."]}}